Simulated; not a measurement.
{"film": "amorphous InGaZnO₄ of low density (5.53 g/cm³)", "defect": "an oxygen vacancy", "method": "Plane-wave PAW DFT in VASP 6.6.1, with the potentials In_d, Ga_d_GW, Zn, O and H, at 450 eV, in a periodic amorphous cell of about 72 metal atoms, made self-consistent at the one k-point (¼, ¼, ¼). Each run begins with a rough one in PBEsol, which in a charged cell gives a BRMIX warning, as it starts from neutral atoms. Every run is a single point at a structure that r²SCAN relaxed in our DFT code, in a cell that a learned potential had quenched. A defect's structure is a minimum from a search about one site. It needn't be the lowest there, nor its charge the stable one. The cell has one defect for about 100 O, and a uniform background cancels any charge. Its O are matched to the perfect film's by the least movement, which also names any vacant site, and a distance from the defect is from the nearest of that site and its H. r²SCAN and LAK are meta-GGAs, and HSE06 is a screened hybrid. A shift is a core electron's binding energy, as XPS sees it, less its element's mean in the perfect cell. An initial-state shift has no hole, and is that of the depth of r²SCAN's 1s level, for the metals too. A shift with the hole comes from the cost in total energy of taking an electron from one atom's O 1s, In 3d, Ga 2p or Zn 2p shell and out of the cell, while the valence electrons relax, without spin, and the atoms and the other core electrons are held. That cost less the 1s level's depth is set against its mean over eight O, or two atoms of that metal, drawn at random from the perfect cell, and the difference is added to the initial-state shift. A defect's cell is aligned with the perfect one on the levels of the half of the atoms that lie furthest from the defect. The atoms described are any hydroxyl's O, the nearest metal to any H on metal and, where electrons are trapped, the nearby metal or pair of metals whose spheres gain most s electrons in r²SCAN. Beside an H, those must also match the metals that hold the electrons in our DFT code. If that leaves no O or no metal, the most changed one is added, which is that within 4 Å whose 1s level the defect moves most, up or down. In, Ga and Zn count as bonded to O within 2.65, 2.35 and 2.5 Å, and to H within 2.45, 2.2 and 2.25, and H to O within 1.3.", "film's_making": "The film is modelled by 8 cubic, periodic and stoichiometric cells of 168 atoms, with no surface and no hydrogen of their own. A learned potential cooled each from a melt, at 10 K/ps from 1,900 to 700 K, in a swollen box that it then released, which left it less dense, with wider voids. r²SCAN relaxed the cells to zero pressure, though a cube keeps a shear stress of about 1 GPa, and aged them: it put a vacancy (neutral, and +2) or a proton at each O, or a hydride beside each metal atom, relaxed, undid that and relaxed again, and kept any form that was over 0.04 eV lower with no O–O or metal–metal bond. A wider search can still find lower ones. A sputtered or ALD film isn't made so, and its structure may differ.", "known_errors": "An initial-state shift can have the wrong sign beside a defect: in our first 450 or so defects, r²SCAN's hole added 0.4 to 1.0 eV at a hydroxyl, and took 0.3 to 1.0 eV from a metal with trapped electrons, 0.2 ± 0.1 from a hydride's metal and 0.1 ± 0.2 from an O beside a vacancy. Beside a charged defect that was alone, with no free carriers, the shifts would be roughly 0.2 eV higher for each positive charge and lower for each negative one, which can be 100% of them, and that isn't added. The few drawn atoms leave the zero of the shifts with a hole unsure by about 0.04 eV, or 8% of a shift of 0.5 eV. In five defects' cells, a cutoff of 600 eV or four k-points moved r²SCAN's shifts by at most 0.01 eV, or 2% of their mean size. Between gases, such shifts were within about 5% of those of PySCF with all electrons, though each metal had only two or three gases. No larger cell was tried, and no second code has repeated a film.", "lab_check": "Against hydroxyls' measured O 1s shifts in eight crystalline hydroxides and oxyhydroxides, r²SCAN's were 14% (0.16 eV) off on average, mostly too small, which passes our bar of 25%. LAK's and HSE06's were 12% off. In amorphous InGaZnO₄, ZnGa₂O₄ and ZnAl₂O₄, seven separations of O 1s from a metal's line, less the same in that metal's own oxide, were 92% (0.23 eV) off in r²SCAN, which misses that bar, though the sources themselves scatter by 0.1 to 0.3 eV. The shifts of metal–metal bonds in GaSe and InSe had the right sign and were 33% too small, but are too few for a test. No shift at a vacancy or a hydride was checked.", "series": "XPS shifts: oxygen vacancies in amorphous InGaZnO₄ of low density (5.53 g/cm³)", "cell": {"name": "cell 2, site 153", "atoms_with_no_defect": "In24 Ga24 Zn24 O96", "side_Å": 12.94, "film's_density_g/cm³": 5.53}, "charge": "0", "metals_about_the_vacant_site_in_the_perfect_film": "InGa2Zn", "atoms_within_4_Å_of_the_defect_or_described_below,_by_their_numbers_in_this_cell,_xyz_in_Å": "the vacant site: 0.00 0.00 0.00; Zn 58: -0.54 1.27 0.65; Ga 28: 1.65 0.06 0.56; Ga 31: -1.00 -1.92 0.89; O 133: 0.43 -2.33 -0.16; In 22: 0.46 -1.30 -1.99; O 136: 2.31 -0.23 -1.22; O 157: -2.44 -1.17 0.09; O 141: -0.60 -1.12 2.50; O 114: -0.24 3.04 -0.15; O 151: 2.25 1.47 1.70; O 125: 2.37 -1.46 1.58; O 123: -1.35 1.86 2.38; O 108: -0.61 -0.21 -3.37; Ga 39: -1.31 0.36 3.41; Ga 34: 1.12 3.30 -1.33; O 128: -3.38 1.68 -0.05; O 90: 0.89 2.38 -2.83; O 89: -1.52 -2.67 -2.35; Zn 66: 1.05 -1.49 3.47; Zn 50: -0.75 1.70 -3.51", "atoms": [{"line": "O 1s of atom 128", "is": "the most changed O within 4 Å", "neighbours_(and_how_many_O_each_metal_has)": "Ga at 1.83 Å (4 O), Ga at 1.88 Å (4 O), Zn at 2.07 Å (5 O)", "from_the_defect_Å": 3.77, "in_the_perfect_film": "Ga at 1.88 Å (4 O), Ga at 1.95 Å (4 O), Zn at 2.06 Å (4 O), Zn at 2.23 Å (5 O)", "moved_from_there_Å": 0.15, "initial-state_shift_in_r²SCAN_eV": 0.09, "of_which_the_change_from_the_perfect_film_eV": -0.71, "shift_with_the_hole_eV": {"r²SCAN": 0.11, "LAK": 0.12, "HSE06": 0.12}}, {"line": "Zn 2p of atom 58", "is": "a metal with a share of the trapped electrons", "neighbours": "O at 1.96 and 2.01 Å; nearest metal Ga at 2.51 Å", "from_the_defect_Å": 1.53, "in_the_perfect_film": "O at 1.96, 1.96, 2.02 and 2.06 Å; nearest metal In at 3.14 Å", "moved_from_there_Å": 0.75, "s_electrons_gained_in_r²SCAN": 0.13, "initial-state_shift_in_r²SCAN_eV": 0.88, "of_which_the_change_from_the_perfect_film_eV": 0.73, "shift_with_the_hole_eV": {"r²SCAN": 0.21, "LAK": 0.18, "HSE06": 0.18}}, {"line": "Ga 2p of atom 28", "is": "a metal with a share of the trapped electrons", "neighbours": "O at 1.92, 1.92 and 1.96 Å; nearest metal Zn at 2.51 Å", "from_the_defect_Å": 1.74, "in_the_perfect_film": "O at 1.85, 1.87, 1.90 and 1.92 Å; nearest metal In at 3.09 Å", "moved_from_there_Å": 0.18, "s_electrons_gained_in_r²SCAN": 0.1, "initial-state_shift_in_r²SCAN_eV": 0.32, "of_which_the_change_from_the_perfect_film_eV": -0.06, "shift_with_the_hole_eV": {"r²SCAN": -0.22, "LAK": -0.24, "HSE06": -0.27}}], "other_atoms_within_4_Å": {"columns": "the atom (and its neighbours), its distance from the defect in Å, its initial-state shift in r²SCAN, and the change in that from the perfect film, in eV", "rows": ["Ga 31 (4 O, was 5 O) 2.34 0.07 0.23", "O 133 (In2Ga) 2.38 0.15 0.45", "In 22 (5 O, was 6 O) 2.42 0.33 0.24", "O 136 (InGa2) 2.62 0.25 0.04", "O 157 (InGaZn) 2.71 0.04 0.16", "O 141 (Ga2Zn) 2.80 0.32 0.13", "O 114 (InGaZn) 3.05 0.22 0.06", "O 151 (Ga2Zn) 3.18 -0.04 -0.33", "O 125 (In2GaZn) 3.20 0.37 -0.11", "O 123 (InGaZn) 3.31 0.08 0.01", "O 108 (In2Zn) 3.43 -0.34 0.16", "Ga 39 (4 O) 3.67 -0.02 0.03", "Ga 34 (4 O) 3.74 -0.25 0.00", "O 90 (GaZn2) 3.81 -0.58 0.01", "O 89 (In4) 3.87 -0.11 0.05", "Zn 66 (5 O) 3.92 0.07 0.01", "Zn 50 (4 O) 3.97 -0.62 0.01"]}, "initial-state_shifts_in_r²SCAN_of_the_cell's_95_O": {"mean_change_from_the_perfect_film_of_the_12_within_4_Å_eV": -0.01, "greatest_eV": {"here": 0.79, "at_the_same_sites_in_the_perfect_film": 0.8}, "number_over_+0.8_eV": {"here": 0, "at_the_same_sites_in_the_perfect_film": 1}}, "mean_seconds_for_one_hole_on_16_vCPUs,_with_the_last_two_starting_from_r²SCAN's_orbitals": {"the start in PBEsol": 209, "r²SCAN": 381, "LAK": 457, "HSE06": 2352}, "run_times": ["r²SCAN ground state, with core levels and field gradients, in VASP, 2 runs (167 to 168 atoms): 607 to 1,280 s each on 16 vCPUs (Intel Xeon).", "single points with a core hole in r²SCAN, then LAK, then HSE06, in VASP, 3 runs (167 atoms): 2,405 to 4,481 s each on 16 vCPUs (AMD EPYC, Intel Xeon).", "LAK ground state, with core levels and field gradients, in VASP (167 atoms): 1,083 s on 16 vCPUs (AMD EPYC).", "HSE06 ground state, with core levels and field gradients, in VASP (167 atoms): 3,381 s on 16 vCPUs (AMD EPYC)."]}